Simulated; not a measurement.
{"formula": "InAl3Te4", "space_group": "P6_3mc", "property": "piezoelectric response", "method": {"name": "r²SCAN+rVV10, from the Berry phases and stresses of strained cells, the Born charges and the vibrations at Γ, at 0 K, with the response to a field in r²SCAN", "program": "dft", "known_error": "In our tests of r²SCAN on three crystals like wurtzite, d₃₃ was 2 to 20% from the measured one, and a soft crystal's coefficients, or those whose electrons' and atoms' parts largely cancel, can be much further off."}, "notes": ["The coefficients are the independent ones of one domain, in Voigt's notation, with x along a and y in the plane of a and b. e is for a held strain, and d for a free crystal. Both change sign in the inverted crystal.", "The values leave out spin–orbit coupling.", "The remaining notes are on the crystal's structure and ground state.", "Without spin–orbit coupling, a narrow gap in r²SCAN+rVV10 of a compound of Sb, Te, Hg or Tl can be too wide as well as too narrow."], "caution": "Some of these results are doubtful; see the notes after them.", "values": {"largest_longitudinal_e_C_per_m2": 0.09, "largest_longitudinal_d_pC_per_N": 3.3, "largest_shear_d_pC_per_N": 3.0, "size_of_hydrostatic_d_pC_per_N": 3.1, "largest_longitudinal_g_mV_m_per_N": 56.3, "largest_thickness_coupling_k2_percent": 0.5, "largest_shear_thickness_coupling_k2_percent": 0.2, "largest_clamped_film_e31f_C_per_m2": 0.01, "largest_harvesting_figure_GPa": 0.0, "e_C_per_m2": {"e15": -0.03, "e31": -0.02, "e33": -0.09}, "d_pC_per_N": {"d15": -3.0, "d31": 0.1, "d33": -3.3}, "elastic_constants_GPa": {"C11": 71.4, "C12": 20.3, "C13": 8.8, "C33": 28.7, "C44": 8.6}}, "structure": {"cell": {"a": 4.131, "c": 34.981}, "sites": [["In", "2a", 0, 0, 0], ["Al", "2a", 0, 0, 0.0758], ["Al", "2b", "1/3", "2/3", 0.2494], ["Al", "2b", "1/3", "2/3", 0.3227], ["Te", "2a", 0, 0, 0.2138], ["Te", "2a", 0, 0, 0.3581], ["Te", "2b", "1/3", "2/3", 0.1113], ["Te", "2b", "1/3", "2/3", 0.9576]], "relaxed_in": "r²SCAN+rVV10", "starting_structure": "a calculated one, made by putting other elements into a structure from the Materials Project or the Crystallography Open Database and relaxing it with the learned potential PET-OMat"}, "ground_state": {"method": "r²SCAN+rVV10", "program": "dft", "energy_above_hull_meV_per_atom": 15, "magnetic_order": "none"}, "notes_on_the_results": {"notes": ["The longitudinal e is largest in size along c, at −0.09 C/m². Of that, −0.01 comes from the electrons with the atoms held, and −0.08 from the atoms' shifts.", "A plate's most nearly longitudinal thickness vibration has a coupling k² of up to 0.5%, with the plate's normal along c. Along it, the static permittivity with the cell held is 6.6, and the stiffness against stretching is 29 GPa. A shear thickness vibration's k² is up to 0.2%, with the normal along any direction 41° from c. Its motion is along (x, y, z) = (−0.42, 0.00, 0.91) if the normal lies between x and z, with an e of 0.05 C/m² in size and a stiffness at zero field of 16.3 GPa. The static permittivity along that normal is 8.1.", "In a film that its substrate holds in the plane, the transverse coefficient e₃₁,f, which is the charge on its faces for a stretch in the plane, is up to 0.01 C/m² in size, with the film's normal along c. The harvesting figure e₃₁,f²/ε is under 0.1 GPa.", "In size, the largest longitudinal d is 3.3 pC/N, along c. The largest voltage coefficient g of a plate with electrodes on its faces, which is d over the free crystal's permittivity, both along its normal, is 56.3 mV m/N, along c. The largest shear coefficient of any cut is 3.0 pC/N in size, with the field along any direction normal to c, and the shear in a plane that contains the field. The hydrostatic coefficient, which is the polarisation that an equal pressure on all sides gives, is 3.1 pC/N in size. For a field along the polar axis, in whichever sense gives the larger result, the least of the three principal strain coefficients is −0.1 pC/N. That is no further from zero than its error of 0.8 pC/N, so its sign isn't settled.", "No total e here reaches 0.1 C/m², and two programs' values can differ by 0.02 C/m², so e and the figures that follow from it are rough.", "The lowest vibration at Γ, at 11 cm⁻¹, is too near zero to tell whether the crystal would distort."]}, "run_times": {"this_property": ["r²SCAN+rVV10 finite-difference Γ-point phonons with their ground state (16 atoms, 49 k-points): 2.4 min on 16 vCPUs (Intel Xeon).", "r²SCAN DFPT permittivity and Born charges with their ground state (16 atoms, 49 k-points, 162-point k-mesh for the density and further k-points of its own for the field's response): 1.7 min on 16 vCPUs (Intel Xeon).", "r²SCAN+rVV10 single point with Berry-phase polarisation, 3 runs (16 atoms, 64 k-points): 26 to 28 s each on 4 vCPUs (Intel Xeon), summing to 81 s.", "r²SCAN+rVV10 single point with Berry-phase polarisation, 2 runs (16 atoms, 64 k-points): 8 to 11 s each on 16 vCPUs (AMD EPYC).", "Together these used 76 vCPU-minutes."]}}